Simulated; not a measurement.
{"formula": "K3La2CeO6", "space_group": "C2/m", "property": "orbital make-up of the electronic states", "method": {"name": "r²SCAN+U (U = 1 eV on Ce), with Löwdin's projections of the states", "program": "dft", "known_error": "We haven't tested it with a U on an f shell, and without a U another choice of orbitals often changes a share by 10 to 60% of itself, and typically moves a centre by 0.1 eV, or by 0.3 for an early metal's d and 0.7 for a metal's p."}, "notes": ["The DFT code projects the states on free atoms' orbitals, made orthogonal by Löwdin's method, and our own script averages over energy, so counts and shares are approximate.", "A shell's centre is the mean energy of the middle 80% of its filled states, over all its element's atoms, and its marks are the means around their 10% and 90% points. Its count includes its share of the bonds, so a formally empty shell has one too.", "What a shell has below the lowest energy that is counted, as in the 2s bands of N, O and F, is left out, so its count can be short.", "Energies are from the valence-band top, and states are counted down to −12 eV, or −17 for K 3p. A shell may have gaps between its marks, so its centre is a mean and needn't be a level. Weight in a distant band can pull a mark far out, and the centre too.", "The U lowers the filled states of the shell that it acts on and raises the empty ones, so these figures depend on its size.", "The shares of the highest filled and the lowest empty state are means over any states that are degenerate with them. Those within 0.3 eV can differ, since a flatter band nearby can outweigh that state.", "The rest of the states lies in shells that aren't named, such as most elements' outer s, or in no orbital, as between the atoms. Most metals' empty p shells aren't projected on, so their neighbours' counts and shares take in part of that weight.", "The d shells of La and Ce are wide enough to take in part of the neighbours' states, so their weight in the filled states can be too high.", "The f shell of La is empty in the free atom, so its count is mixed in from other states, and its weight in the filled states depends much on the projection.", "These states are calculated without spin–orbit coupling, which would split Ce 4f.", "The remaining notes are on the crystal's structure and ground state.", "In our tests on UO₂, CeO₂ and CeF₃, the gap in r²SCAN+U was about 1 to 3 eV too narrow (against the measured gaps in Chen and Kaltsoyannis, J. Phys. Chem. C 126, 11426, 2022; Lukens et al., Chemical Science, 2023; and Itoh et al., Journal of Luminescence, 2009).", "r²SCAN+U can choose the wrong magnetic order, or give one to a crystal that really has none."], "caution": "The crystal's structure or ground state is in some doubt; see the notes after the results.", "structure": {"cell": {"a": 6.404, "b": 11.092, "c": 6.572, "beta": 108.95}, "sites": [["K", "2a", 0, 0, 0], ["K", "4g", 0, 0.3346, 0], ["La", "4h", 0, 0.1667, 0.5], ["Ce", "2d", 0, 0.5, 0.5], ["O", "4i", 0.2344, 0, 0.6927], ["O", "8j", 0.2292, 0.3351, 0.693]], "relaxed_in": "r²SCAN+U (U = 1 eV on Ce)", "starting_structure": "a calculated one from the Alexandria database"}, "values": {"filled_shells": {"K 3p": {"electrons_per_atom": 5.9, "centre_eV": -15.25, "lower_mark_eV": -15.6, "upper_mark_eV": -15.1}, "La 5d": {"electrons_per_atom": 1.2, "centre_eV": -4.26, "lower_mark_eV": -4.8, "upper_mark_eV": -3.4}, "La 4f": {"electrons_per_atom": 0.2, "centre_eV": -3.44, "lower_mark_eV": -4.3, "upper_mark_eV": -3.1}, "Ce 5d": {"electrons_per_atom": 1.2, "centre_eV": -4.27, "lower_mark_eV": -4.8, "upper_mark_eV": -3.4}, "Ce 4f": {"electrons_per_atom": 1.2, "centre_eV": -0.42, "lower_mark_eV": -3.4, "upper_mark_eV": 0.0}, "O 2p": {"electrons_per_atom": 4.9, "centre_eV": -3.79, "lower_mark_eV": -4.6, "upper_mark_eV": -3.1}}, "shares_within_0.3_eV_of_the_valence_band_top_percent": {"Ce 4f": 98, "La 5d": 1, "the rest": 1}, "shares_within_0.3_eV_of_the_conduction_band_bottom_percent": {"La 5d": 45, "Ce 5d": 19, "O 2p": 7, "La 4f": 2, "Ce 4f": 2, "the rest": 24}, "shares_of_the_highest_filled_state_percent": {"Ce 4f": 99}, "shares_of_the_lowest_empty_state_percent": {"La 5d": 46, "Ce 5d": 22, "O 2p": 7, "the rest": 26}, "other_spins_edge_below_the_valence_band_top_eV": 2.95, "other_spins_edge_above_the_conduction_band_bottom_eV": 0.06, "top_and_bottom_have_opposite_spins": false}, "ground_state": {"method": "r²SCAN+U", "program": "dft", "energy_above_hull_meV_per_atom": 0, "magnetic_order": "ferromagnetic", "kind_of_order_is_decided_in_this_method": false}, "notes_on_the_results": {"notes": ["The highest energy at which K 3p holds most of the states is −15.07 eV, with no empty range between that and the next filled states.", "The remaining notes are on the crystal's structure and ground state.", "The magnetic order is undecided, since the lowest states are too close to rank with confidence.", "The electrons with a U may settle in several states, and this is the lowest that a search found in this cell."]}, "run_times": {"this_property": ["r²SCAN+U single point with density of states (12 atoms, 100 k-points, 1,089-point k-mesh for the density of states, spin-polarised): 86 s on 16 vCPUs (Intel Xeon)."]}}